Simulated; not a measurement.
{"formula": "Ti6AuGa5", "space_group": "Immm", "property": "Bader charges", "method": {"name": "r²SCAN, with Bader's analysis of the density", "program": "our DFT code", "known_error": "In our tests on over 100 crystals, our DFT code's and VASP's mean charges of an element differed by 0.01 e in the median, and by about 0.3 e at most, in perchlorates, where our DFT code's match a calculation with all the electrons."}, "notes": ["Sites are numbered by element in the order of the structure's list, and are given only where an element's atoms differ by 0.05 e or more.", "A Bader charge is not an oxidation state: in a salt it's usually smaller, and in an alloy it also counts how the atoms share the space.", "Our own script averages the atoms' charges, and gives any maximum of the density on a bond between two like atoms of a non-metal or metalloid to those atoms.", "Electrons between the atoms, as in an electride, count as an atom's unless the density has a maximum there.", "The values leave out spin–orbit coupling.", "The remaining notes are on the crystal's structure and ground state.", "r²SCAN can give a metal moments that are too large, or that the real one lacks, and can choose the wrong order."], "caution": "The crystal's structure or ground state is in some doubt; see the notes after the results.", "structure": {"cell": {"a": 3.949, "b": 8.028, "c": 11.908}, "sites": [["Ti", "4g", 0, 0.2615, 0], ["Ti", "8l", 0, 0.243, 0.3319], ["Au", "2b", 0, 0.5, 0.5], ["Ga", "2c", 0.5, 0.5, 0], ["Ga", "4i", 0, 0, 0.1609], ["Ga", "4j", 0.5, 0, 0.3287]], "relaxed_in": "r²SCAN", "starting_structure": "a calculated one from the Open Quantum Materials Database"}, "values": {"mean_charges_e": {"Ti": 1.02, "Au": -1.7, "Ga": -0.89}, "charges_of_unlike_sites_e": {"Ti1": 1.06, "Ti2": 1.0, "Ga1": -1.06, "Ga2": -0.66, "Ga3": -1.03}, "mean_basin_volumes_Å3": {"Ti": 11.8, "Au": 23.9, "Ga": 18.8}}, "ground_state": {"method": "r²SCAN", "program": "our DFT code", "energy_above_hull_meV_per_atom": 0, "magnetic_order": "antiferromagnetic", "kind_of_order_is_decided_in_this_method": false}, "notes_on_the_results": {"notes": ["The remaining notes are on the crystal's structure and ground state.", "The magnetic order is undecided, since the lowest states are too close to rank with confidence.", "In its magnetic order, a distortion strains the crystal by up to 0.5%, which is averaged out in the structure that is given."]}, "run_times": {"this_property": ["Our DFT code, r²SCAN single point with Bader charges, 2 runs (24 atoms, 320 k-points, spin-polarised): 2.2 to 5.4 min each on 16 vCPUs (AMD EPYC)."]}}